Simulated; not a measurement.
{"formula": "Ca5Ge2P", "space_group": "I4/mcm", "property": "relaxed structure and formation energy", "method": {"name": "r²SCAN", "program": "dft", "known_error": "On alloys and other crystals with few anions or none in our tests, it missed measured formation enthalpies by 0.05 eV per atom and volumes by 1.5% on average. Its competing phases and elements may have used any of our builds. Put on one zero, their energies agreed within 0.13 meV per atom in nine of ten, but about one magnetic run in fifty ended in another state."}, "notes": ["A learned potential took the relaxation's first steps, and DFT finished it. No distortion of lower symmetry was looked for, except any that an order of spins or orbitals brings, so the crystal may be unstable against one.", "A label such as Ca1 counts that element's sites, in the structure's order.", "The formation energy is relative to fcc Ca, diamond Ge and black P (measured enthalpies usually start from red P or else from white P, which lies higher).", "Our list of phases has no other structure of this formula, so none was compared.", "Its gap is called direct or indirect in the zone of the magnetic cell, which is twice as large as the crystal's primitive cell and folds its bands.", "r²SCAN can choose the wrong magnetic order, or give one to a crystal that really has none."], "caution": "Some of these results are doubtful; see the notes after them.", "structure": {"cell": {"a": 7.641, "c": 14.247}, "sites": [["Ca", "4c", 0, 0, 0], ["Ca", "16l", 0.1724, 0.6724, 0.1452], ["Ge", "8h", 0.3804, 0.8804, 0], ["P", "4a", 0, 0, 0.25]], "relaxed_in": "r²SCAN", "before_relaxation": {"source": "a guess, made by putting other elements into a known structure and scaling its cell", "space_group": "I4/mcm", "cell": {"a": 7.675, "c": 14.405}, "sites": [["Ca", "4c", 0, 0, 0], ["Ca", "16l", 0.1714, 0.6714, 0.1439], ["Ge", "8h", 0.3795, 0.8795, 0], ["P", "4a", 0, 0, 0.25]]}}, "values": {"formation_energy_eV_per_atom": -0.87, "energy_above_hull_meV_per_atom": 48, "cohesive_energy_eV_per_atom": 3.57, "band_gap_eV": 0.45, "gap_is_direct": false, "least_direct_gap_eV": 0.55, "density_g_per_cm3": 3.01, "volume_Å3_per_atom": 26.0, "magnetic_order": "antiferromagnetic", "kind_of_order_is_decided_in_this_method": true, "net_moment_μB_per_formula_unit": 0.0, "dimensions_of_bonding": 3, "is_polar": false, "nearest_neighbours_Å": {"Ge–Ge": 2.58, "Ca–Ge": 3.05, "Ca–P": 3.2}, "neighbours": {"Ca1": "4 Ge at 3.05 Å, 8 Ca at 3.50 Å and 2 P at 3.56 Å", "Ca2": "3 Ge (1 at 3.05 and 2 at 3.07 Å), 2 P at 3.20 Å and 4 Ca (1 at 3.43, 2 at 3.50 and 1 at 3.73 Å)", "Ge": "1 Ge at 2.58 Å and 8 Ca (4 at 3.05 and 4 at 3.07 Å)", "P": "10 Ca (8 at 3.20 and 2 at 3.56 Å)"}, "lowest_mixture_of_other_formulas": [{"formula": "Ca2Ge", "space_group": "Pnma", "share_of_atoms": 0.562, "formation_energy_eV_per_atom": -0.723, "structure_is_from": "the Materials Project"}, {"formula": "Ca3P2", "space_group": "C2/m", "share_of_atoms": 0.312, "formation_energy_eV_per_atom": -1.334, "structure_is_from": "OQMD"}, {"formula": "CaGe", "space_group": "Cmcm", "share_of_atoms": 0.125, "formation_energy_eV_per_atom": -0.757, "structure_is_from": "the Materials Project"}], "energy_above_that_mixture_meV_per_atom": 48}, "notes_on_the_results": {"notes": ["The hull is built from a list of measured and predicted phases of these elements, in the same method. Most of those were relaxed by a learned potential and then loosely by DFT, which in a few left the potential's cell as it was. Unlike the crystal, the competing phases and elements weren't searched for opposed orders of spins that no one atom holds, which could lower some of them.", "Each spin is spread over several atoms or lies between them. The spin density's absolute value adds up to 0.91 μB per formula unit, and the moments within atomic spheres, without their signs, to 0.24. The state that counts as parallel spins has a net moment of 0.97 μB per formula unit.", "In r²SCAN, a gap as narrow as this crystal's is often half the real one, or less."]}, "run_times": {"relaxation_and_ground_state": ["The learned potential PET-MAD, first guess at the structure, which DFT may not use (16 atoms): 11 s on 4 vCPUs (Intel Xeon).", "r²SCAN single point, 6 runs (16 atoms): from 12 s (75 k-points, light settings) to 42 s (75 k-points, spin-polarised, light settings) on 4 vCPUs (AMD EPYC), summing to 2.3 min.", "r²SCAN single point, 5 runs (16 atoms): from 8 s (245 k-points) to 25 s (75 k-points, spin-polarised, light settings) on 16 vCPUs (AMD EPYC), summing to 84 s.", "r²SCAN relaxation, 2 runs (16 atoms, 5×5×5 k-mesh): 11 s (5 steps) and 17 s (spin-polarised, 4 steps) on 16 vCPUs (AMD EPYC).", "r²SCAN single point, 17 runs (spin-polarised): from 10 s (16 atoms, 36 k-points, light settings) to 4.6 min (32 atoms, 128 k-points) on 4 vCPUs (Intel Xeon), summing to 26 min.", "r²SCAN single point, 2 runs (32 atoms, 128 k-points, spin-polarised): 3.5 to 4.6 min each on 16 vCPUs (Intel Xeon).", "r²SCAN relaxation (32 atoms, 128 k-points, spin-polarised, 4 steps): 3.0 min on 16 vCPUs (Intel Xeon).", "r²SCAN single point with band energies (32 atoms, 128 k-points, bands at 42 k-points, spin-polarised): 45 s on 16 vCPUs (AMD EPYC).", "r²SCAN single point with band energies, 2 runs (32 atoms, 128 k-points, spin-polarised): 4.4 min (bands at 6 k-points) and 6.0 min (bands at 20 k-points) on 4 vCPUs (Intel Xeon).", "Together these used 6.2 vCPU-hours."]}}